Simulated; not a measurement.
{"formula": "CeCr2Al20", "space_group": "Fd-3m", "property": "magnetic ground state among collinear orders", "method": {"name": "r²SCAN", "program": "dft", "known_error": "On metals of V to Ni other than oxides and halides in our tests, it told rightly whether a magnet has a net moment or is an antiferromagnet in 82 of 96, made strong magnets' net moments 14% too large on average, and gave moments to 13 of 22 that have no magnetic order."}, "notes": ["The moments are spins alone, and a site's is that within a sphere whose radius is about 0.4 of its atom's shortest bond.", "A label such as Al2 counts that element's sites, in the structure's order.", "The polarisation is averaged over about 0.1 eV.", "Moments that are too large can reverse the polarisation's sign, as they do in iron.", "r²SCAN leaves the 4f electron of trivalent Ce at the Fermi level, which can make an insulator a metal. A partly filled 4f shell has several states in r²SCAN, and a calculation can end in one that is up to 0.1 eV per atom above the lowest.", "In our tests r²SCAN made most magnetic metals' net moments too large, a few by over half. A weak moment can be several times too large, and even a large one may not be real."], "caution": "Some of these results are doubtful; see the notes after them.", "structure": {"origin_choice": 2, "cell": {"a": 14.375}, "sites": [["Ce", "8a", 0.125, 0.125, 0.125], ["Cr", "16d", 0.5, 0.5, 0.5], ["Al", "16c", 0, 0, 0], ["Al", "48f", 0.4894, 0.125, 0.125], ["Al", "96g", 0.0584, 0.0584, 0.3263]], "relaxed_in": "r²SCAN", "starting_structure": "a measured one from the Crystallography Open Database"}, "values": {"magnetic_order": "ferromagnetic", "kind_of_order_is_decided_in_this_method": true, "net_moment_μB_per_formula_unit": 3.03, "magnetisation_T": 0.095, "site_moments_μB": {"Ce": -0.16, "Cr": 1.78, "Al2": -0.03}, "spin_polarisation_at_fermi_level_percent": 10, "list_of_orders": [{"order": "parallel spins (0.3 μB on Ce)", "energy_meV_per_magnetic_atom": 0}, {"order": "spins opposed in 2/3 of the Cr–Cr pairs at 5.08 Å (0.1 μB on Ce)", "energy_meV_per_magnetic_atom": 103}, {"order": "no moments", "energy_meV_per_magnetic_atom": 181}]}, "ground_state": {"method": "r²SCAN", "program": "dft", "energy_above_hull_meV_per_atom": 0}, "notes_on_the_results": {"notes": ["By their coarse meshes of k-points, the list's energies can be several meV off.", "This is the lowest state found from eight collinear starts. The list's distances and energies, per Cr, are from rougher runs with fewer k-points, on the structure relaxed from parallel spins. With the two compared states relaxed and with the full k-points, the best other state (spins opposed in 2/3 of the Cr–Cr pairs at 5.08 Å and half of Ce–Cr at 5.96 Å) lies 99 meV per Cr higher. The list leaves out further states, from +137 up."]}}